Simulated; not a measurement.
{"formula": "CsCu2I3", "space_group": "Cmcm", "property": "relaxed structure and ground state", "method": {"name": "AM05", "program": "VASP 6.6.1", "in_general": "The crystal is relaxed with density functional theory in VASP, a plane-wave PAW code, using AM05, a GGA functional, with spin. DFT starts from a learned potential's guess (PET-MAD or PET-OMat) where that lies near the starting structure, and from the starting structure too where the guess goes far. A few collinear magnetic orders are tried wherever a moment survives, and the relaxation keeps the starting symmetry unless such an order lowers it. All this is at 0 K, for perfectly ordered crystals, without zero-point energy, spin–orbit coupling, a Hubbard U or long-range dispersion forces. VASP gives the energies, forces and stresses, and our own optimiser moves the atoms and the cell, with the stress corrected for the finite cutoff.", "caveats": ["Spin–orbit coupling, which is left out, may narrow this gap. In our tests on 207 iodides, pooled over methods from PBE and r²SCAN to hybrids and G₀W₀, it took 0.2 eV off the gap in the median, and up to 0.5."]}, "values": {"volume_Å3_per_atom": 35.92, "density_g_per_cm3": 4.94, "formation_energy_eV_per_atom": -0.588, "band_gap_eV": 1.95, "least_direct_gap_eV": 1.95, "magnetic_order": "none"}, "structure": {"cell": {"a": 10.183, "b": 13.675, "c": 6.192}, "sites": [["Cs", "4c", 0, 0.1644, 0.25], ["Cu", "8e", 0.3722, 0, 0], ["I", "4c", 0, 0.6222, 0.25], ["I", "8g", 0.2271, 0.8898, 0.25]], "relaxed_in": "AM05", "starting_structure": "a measured one from the Crystallography Open Database", "before_relaxation": {"space_group": "Cmcm", "cell": {"a": 10.548, "b": 13.172, "c": 6.097}, "sites": [["Cs", "4c", 0, 0.1722, 0.25], ["Cu", "8e", 0.351, 0, 0], ["I", "4c", 0, 0.6204, 0.25], ["I", "8g", 0.217, 0.881, 0.25]]}}, "measured": ["Measured at an unlisted temperature: a = 10.548 Å, b = 13.172 Å and c = 6.097 Å (Jiang et al., RSC Advances, 2023; COD 7246302). The relaxed volume is 1.8% larger. In the measured cell, the relaxed fractional coordinates put every atom within 0.23 Å of its measured place. One Cu atom's 3 nearest Cu in the measured crystal lie at a mean of 3.08 Å, and in the relaxed one the same atoms lie at a mean of 2.93 Å. Either the calculation or the measurement may be at fault, since published coordinates are often much less sure than the cell."], "notes_on_the_results": {"notes": ["Relaxed CsCu₂I₃: space group Cmcm, 12 atoms in the primitive cell, 35.92 Å³ per atom, 4.94 g/cm³", "Neighbours: Cs has 10 I at 3.93 to 4.41 Å [2 more I at 5.12 Å]. Cu has 3 Cu (1 at 2.60 and 2 at 3.10 Å) and 4 I at 2.62 Å [CuI₄ tetrahedron, angles 105 to 121°]. I1 has 4 Cu at 2.62 Å and 2 Cs at 4.25 Å. I2 has 2 Cu at 2.62 Å (73° apart) and 4 Cs (2 at 3.93, 1 at 4.15 and 1 at 4.41 Å).", "DFT ends in this structure both from the starting structure and from a learned potential's guess.", "Formation energy: −0.588 eV per atom, from bcc Cs (space group Im-3m), fcc Cu (space group Fm-3m) and solid I₂ (space group Cmce).", "Magnetism: no moments survive from a start with parallel spins.", "Band gap (AM05): 1.95 eV, direct, at Γ. Spin–orbit coupling, which is left out, may narrow this gap. In our tests on 207 iodides, pooled over methods from PBE and r²SCAN to hybrids and G₀W₀, it took 0.2 eV off the gap in the median, and up to 0.5."]}, "run_times": {"this_calculation": ["VASP, AM05 single point, 2 runs (12 atoms, 16 k-points, spin-polarised, light settings): 59 to 60 s each on 16 vCPUs (AMD EPYC).", "The learned potential PET-OMat, finite-difference Hessian to precondition DFT's relaxation, 4 runs (12 atoms): 8 to 11 s each on 4 vCPUs (Intel Xeon), summing to 37 s.", "VASP, AM05 relaxation, 4 runs (12 atoms): from 3.7 min (16 k-points, 5 steps) to 7.0 min (8 k-points, 8 steps) on 16 vCPUs (AMD EPYC), summing to 19 min.", "VASP, AM05 single point with band energies (12 atoms, 24 k-points, bands at 52 k-points): 2.9 min on 16 vCPUs (AMD EPYC).", "Together these used 6.3 vCPU-hours."]}}